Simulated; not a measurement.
{"formula": "Fe2CrTi3(PO4)6", "space_group": "P1", "property": "band gap and magnetic moments under pressure", "method": {"name": "r²SCAN+U (U = 2.5 eV on Fe, 1 eV on Cr and 1.4 eV on Ti), from cells of slightly less and more volume with the shape and atoms relaxed, at 0 K", "program": "dft", "known_error": "In our tests of r²SCAN on nine mostly stiff crystals without moments, the gap's dE/d ln V was on average 1.0 eV from the measured one and its dE/dP 7 meV per GPa, though a soft crystal's error per GPa can be many times that, and those tests say nothing of a magnet's slopes."}, "notes": ["The remaining notes are on the crystal's structure and ground state.", "In our tests on oxides, the gap in r²SCAN with a U missed measured ones by 0.5 eV on average, and was about as often too wide as too narrow.", "r²SCAN+U can choose the wrong magnetic order, or give one to a crystal that really has none.", "With a U, an order of the d orbitals can distort a crystal far more than it really does."], "caution": "The crystal's structure or ground state is in some doubt; see the notes after the results.", "values": {"gap_slope_with_pressure_meV_per_GPa": null, "gap_slope_with_log_volume_eV": null, "least_direct_gap_slope_with_log_volume_eV": null, "log_moment_slope_with_log_volume": null, "hydrostatic_bulk_modulus_GPa": null}, "structure": {"cell": {"a": 8.428, "b": 8.503, "c": 8.503, "alpha": 60.65, "beta": 60.88, "gamma": 60.9}, "sites": [["Fe", "1a", 0, 0, 0], ["Fe", "1a", 0.4968, 0.4983, 0.4992], ["Cr", "1a", 0.639, 0.6397, 0.64], ["Ti", "1a", 0.1444, 0.1458, 0.1462], ["Ti", "1a", 0.3585, 0.3583, 0.3572], ["Ti", "1a", 0.8554, 0.8542, 0.8538], ["P", "1a", 0.0376, 0.4564, 0.7521], ["P", "1a", 0.2523, 0.9543, 0.5466], ["P", "1a", 0.4543, 0.7526, 0.0346], ["P", "1a", 0.5479, 0.2516, 0.9554], ["P", "1a", 0.7521, 0.0359, 0.4549], ["P", "1a", 0.9526, 0.5455, 0.2528], ["O", "1a", 0.0049, 0.3827, 0.1853], ["O", "1a", 0.0605, 0.2615, 0.9148], ["O", "1a", 0.0888, 0.9327, 0.7415], ["O", "1a", 0.1083, 0.5122, 0.316], ["O", "1a", 0.1838, 0.0055, 0.3839], ["O", "1a", 0.2344, 0.4503, 0.593], ["O", "1a", 0.2564, 0.9138, 0.0589], ["O", "1a", 0.3135, 0.1108, 0.5128], ["O", "1a", 0.3854, 0.1817, 0.0067], ["O", "1a", 0.4106, 0.7594, 0.5555], ["O", "1a", 0.4498, 0.5923, 0.2282], ["O", "1a", 0.4885, 0.6949, 0.8766], ["O", "1a", 0.5137, 0.3123, 0.1116], ["O", "1a", 0.5535, 0.4116, 0.7617], ["O", "1a", 0.5932, 0.2305, 0.4472], ["O", "1a", 0.6129, 0.8266, 0.9857], ["O", "1a", 0.6943, 0.8776, 0.4881], ["O", "1a", 0.7444, 0.0887, 0.935], ["O", "1a", 0.7559, 0.5526, 0.4115], ["O", "1a", 0.8243, 0.9867, 0.6143], ["O", "1a", 0.8804, 0.4901, 0.6915], ["O", "1a", 0.9142, 0.0617, 0.2588], ["O", "1a", 0.9334, 0.7391, 0.0884], ["O", "1a", 0.9881, 0.6153, 0.8235]], "relaxed_in": "r²SCAN+U (U = 2.5 eV on Fe, 1 eV on Cr and 1.4 eV on Ti)", "starting_structure": "a calculated one from the Materials Project"}, "ground_state": {"method": "r²SCAN+U", "program": "dft", "energy_above_hull_meV_per_atom": 4, "band_gap_eV": 0.68, "magnetic_order": "ferrimagnetic", "kind_of_order_is_decided_in_this_method": false}, "notes_on_the_results": {"notes": ["Under pressure the cell's shape doesn't follow smoothly, so the numbers that follow may be far off, and don't count as results. With 2% less and more volume (steps of 0.02 in ln V), and the shape and atoms relaxed, in the same magnetic order, the pressure changes by +3.01 and −2.75 GPa, which is a bulk modulus of 144 GPa. Each 1% of volume changes a by 0.47%, b by 0.29% and c by 0.44%, and the angles too. The r²SCAN+U gap changes by −15 meV when squeezed and by +91 meV when stretched. Those make no single slope. The squeezed side alone gives a dE/d ln V of 0.73 eV and the stretched side 4.57, and neither counts as a result. The least direct gap changes by −15 meV when squeezed and by +91 meV when stretched. Those make no single slope. The squeezed side alone gives a dE/d ln V of 0.73 eV and the stretched side 4.57, and neither counts as a result. The integral of the spin density's size, which is 0.34 μB per atom, changes by −0.12% when squeezed and by −0.13% when stretched, so d ln m/d ln V is 0.00. The net moment doesn't change.", "The remaining notes are on the crystal's structure and ground state.", "The crystal's structure is within 0.1 Å of space group R3.", "The crystal's relaxation began in space group R3 with 36 atoms in the primitive cell, and didn't keep that symmetry.", "The magnetic order is undecided, since the lowest states are too close to rank with confidence."]}, "run_times": {"this_property": ["r²SCAN+U relaxation in a fixed cell, 11 runs (36 atoms, 108 k-points, spin-polarised): from 2.5 min (1 step) to 36 min (13 steps) on 16 vCPUs (AMD EPYC), summing to 3.1 h.", "r²SCAN+U single point with band energies, 3 runs (36 atoms, 108 k-points, spin-polarised): from 2.4 min (bands at 49 k-points) to 7.8 min (bands at 50 k-points) on 16 vCPUs (AMD EPYC), summing to 13 min.", "Together these used 54 vCPU-hours."]}}